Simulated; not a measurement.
{"material": "amorphous Al₉₅Zr₅ oxide", "family": "amorphous high-κ oxides", "design": {"base": "Al", "second": "Zr", "second_percent": 5, "third": null, "third_percent": 0, "fourth": null, "fourth_percent": 0, "nitrogen": 0}, "nominal_atomic_percent": {"Al": 37.62, "O": 60.4, "Zr": 1.98}, "method": "One cell of this glass, which learned potentials quenched from the melt and DFT then relaxed. One cell's values scatter about the glass's. Springs kept the hot anions from pairing. So fast a quench leaves more disorder than a real glass has, and the composition may really crystallise or unmix. VASP then calculated the cells in r²SCAN+rVV10 at one k-point, without spin. A cell counts as relaxed if no force is over 0.15 eV/Å. A learned potential proposes how the ions follow a strain or a field, and directions in which it slides are pinned. That can leave one cell's modulus a fifth too high. The moduli are Voigt's averages, an upper bound. Neighbours are counted within 1.32 times the cation's usual distance to its three nearest anions, and their means are over the cations. The mean bond length averages each kind of bond's median. The formation energy is from the elements' crystals and molecules, whose runs had their own cutoff and k-meshes, with no correction. The electrons' responses are plain r²SCAN's. The spectrum is of independent electrons on a finer mesh, with the empty bands raised by HSE06's shift. Tauc's line is fitted where α is 30,000 to 100,000 per cm, and no gap is given where it ends well below the cells' lowest transitions. The index is at 633 nm, from ε∞ in a finite field, with that spectrum's dispersion.", "check_against_measurements": {"summary": "Against measurements on dense films and bulk glasses of oxides and oxynitrides, this method's mean error, and its root-mean-square error in a change, were: density 1% low and 5% (45 cases); Young's modulus 18% low and 21% (29 cases); index 1% high and 3% (34 cases); dielectric constant κ 3% low and 37% (76 cases); Tauc gap 13% low and 23% (31 cases, and 1 with no value). Over amorphous materials of all sorts, they were 1% high and 2% for 50 bond lengths, and 1% high and 13% for 53 coordination numbers. No formation energy or thermal conductivity was compared.", "properties": {"density": {"bar": "met", "least_change_taken_as_resolved": "12%"}, "Young's modulus": {"bar": "missed, with an error in a change of 21% (23% among films), against a bar of 11% and 64% for predicting no change", "least_change_taken_as_resolved": "26%"}, "refractive index": {"bar": "missed, with an error in a change of 4.1% among films, against a bar of 3.5% and 19% for predicting no change", "least_change_taken_as_resolved": "7%"}, "dielectric constant κ": {"bar": "missed, with an error in a change of 37% (45% among films), against a bar of 15% and 90% for predicting no change", "least_change_taken_as_resolved": "57%"}, "Tauc gap": {"bar": "missed, with an error in a change of 23%, against a bar of 9% and 39% for predicting no change", "least_change_taken_as_resolved": "26%"}, "mean bond length": {"bar": "missed, with an error in a change of 2.7% among films, against a bar of 2% and 22% for predicting no change", "least_change_taken_as_resolved": "4%"}, "mean coordination number": {"bar": "missed, with an error in a change of 13% (15% among films), against a bar of 10% and 69% for predicting no change", "least_change_taken_as_resolved": "17%"}}}, "atoms_in_the_cell": {"Al": 38, "O": 61, "Zr": 2}, "density_g_per_cm3": 3.401, "youngs_modulus_gpa": 182.5, "mean_coordination": 4.9, "mean_bond_length_angstrom": 1.845, "formation_energy_ev_per_atom": -3.244, "bulk_modulus_gpa": 131.085, "shear_modulus_gpa": 71.966, "failures": [], "structure_from_the_learned_potential": {"cubic_cell_side_angstrom": 10.232, "positions_angstrom": {"Al": [[0.501, 1.931, 2.957], [0.87, 6.842, 8.15], [4.615, 2.761, 2.399], [2.165, 9.031, 6.944], [2.953, 0.594, 4.315], [3.215, 10.133, 1.687], [0.85, 1.365, 0.327], [6.151, 3.93, 4.516], [0.733, 8.807, 3.316], [8.323, 6.27, 7.49], [5.087, 1.813, 6.606], [6.112, 0.323, 1.081], [9.154, 3.48, 4.885], [3.245, 5.207, 3.158], [1.928, 4.197, 0.797], [4.428, 5.128, 9.513], [4.626, 7.699, 1.763], [5.56, 7.155, 7.125], [7.786, 2.308, 2.165], [8.893, 7.929, 4.821], [9.148, 9.759, 1.223], [0.979, 5.92, 5.653], [1.558, 7.317, 0.974], [7.952, 1.716, 6.569], [7.583, 6.178, 2.348], [6.605, 4.148, 7.449], [0.002, 5.882, 3.053], [6.826, 9.591, 6.126], [5.975, 7.071, 4.223], [6.368, 2.386, 9.633], [5.072, 9.833, 8.637], [1.128, 1.862, 6.199], [3.634, 7.646, 9.522], [2.613, 0.91, 8.64], [1.53, 3.892, 8.358], [3.094, 7.467, 4.921], [6.879, 7.597, 9.947], [3.432, 3.622, 5.518]], "O": [[9.781, 0.25, 9.86], [4.92, 9.562, 1.871], [9.039, 5.047, 1.965], [3.612, 1.358, 2.793], [6.708, 5.478, 3.846], [2.492, 0.607, 0.213], [2.152, 3.211, 6.742], [6.448, 1.013, 5.712], [3.79, 1.755, 5.408], [8.278, 10.156, 7.037], [1.54, 5.72, 1.927], [7.14, 8.25, 5.057], [3.44, 4.042, 1.803], [7.551, 3.467, 5.585], [3.03, 9.26, 5.349], [3.016, 8.333, 1.019], [4.418, 6.48, 8.293], [1.145, 7.152, 4.078], [2.238, 9.641, 3.087], [5.535, 9.032, 7.13], [9.398, 6.874, 6.169], [7.275, 6.098, 0.523], [0.154, 0.567, 1.957], [3.274, 9.168, 8.461], [9.775, 9.363, 4.433], [5.404, 2.014, 0.929], [1.937, 6.927, 9.54], [8.251, 4.596, 8.166], [0.5, 4.462, 9.873], [3.832, 6.914, 3.255], [7.877, 2.94, 0.444], [7.302, 7.651, 8.203], [10.205, 4.818, 4.545], [8.849, 7.014, 3.331], [9.467, 6.794, 8.909], [6.374, 0.487, 9.551], [0.238, 8.276, 1.633], [6.884, 2.347, 7.832], [5.736, 4.048, 9.113], [6.687, 5.811, 6.741], [4.371, 6.326, 0.58], [5.136, 3.636, 6.336], [6.387, 2.859, 3.083], [1.312, 2.18, 8.981], [4.408, 3.962, 3.967], [2.539, 5.154, 4.872], [4.328, 1.232, 8.123], [5.311, 8.432, 9.827], [1.089, 2.77, 1.51], [6.266, 7.472, 2.489], [8.103, 8.701, 0.262], [1.399, 1.665, 4.446], [7.703, 0.537, 1.854], [2.075, 7.249, 6.484], [1.744, 0.521, 7.093], [0.867, 5.247, 7.351], [9.121, 2.571, 3.358], [2.912, 4.26, 9.46], [4.768, 7.09, 5.51], [9.635, 2.291, 6.172], [0.63, 8.632, 7.893]], "Zr": [[8.8, 4.749, 10.129], [9.075, 9.064, 8.602]]}}, "structure_relaxed_by_dft": {"cubic_cell_side_angstrom": 10.216, "positions_angstrom": {"Al": [[0.504, 1.927, 2.952], [0.87, 6.843, 8.13], [4.613, 2.753, 2.385], [2.164, 9.023, 6.941], [2.952, 0.595, 4.316], [3.204, 10.128, 1.693], [0.835, 1.367, 0.324], [6.141, 3.923, 4.501], [0.73, 8.795, 3.322], [8.314, 6.249, 7.476], [5.084, 1.811, 6.6], [6.106, 0.308, 1.079], [9.146, 3.473, 4.879], [3.26, 5.198, 3.154], [1.937, 4.195, 0.793], [4.433, 5.12, 9.502], [4.625, 7.702, 1.747], [5.567, 7.142, 7.11], [7.78, 2.302, 2.162], [8.85, 7.917, 4.815], [9.132, 9.738, 1.221], [0.97, 5.91, 5.647], [1.552, 7.311, 0.972], [7.942, 1.704, 6.549], [7.571, 6.17, 2.339], [6.603, 4.135, 7.424], [0.008, 5.871, 3.045], [6.798, 9.578, 6.098], [5.914, 7.057, 4.193], [6.361, 2.373, 9.61], [5.069, 9.816, 8.629], [1.13, 1.866, 6.199], [3.627, 7.636, 9.512], [2.61, 0.913, 8.634], [1.524, 3.893, 8.345], [3.072, 7.444, 4.922], [6.862, 7.573, 9.941], [3.43, 3.617, 5.515]], "O": [[9.763, 0.246, 9.835], [4.906, 9.555, 1.884], [9.031, 5.041, 1.956], [3.606, 1.362, 2.796], [6.673, 5.473, 3.825], [2.482, 0.609, 0.215], [2.152, 3.216, 6.735], [6.433, 1.016, 5.686], [3.781, 1.753, 5.411], [8.254, 10.132, 7.009], [1.544, 5.718, 1.931], [7.1, 8.225, 5.041], [3.449, 4.043, 1.791], [7.538, 3.456, 5.567], [3.022, 9.24, 5.343], [3.009, 8.325, 1.019], [4.427, 6.477, 8.291], [1.164, 7.148, 4.08], [2.222, 9.637, 3.087], [5.529, 9.017, 7.124], [9.381, 6.864, 6.152], [7.253, 6.067, 0.521], [0.148, 0.573, 1.945], [3.273, 9.156, 8.455], [9.744, 9.344, 4.429], [5.388, 1.997, 0.914], [1.934, 6.919, 9.523], [8.247, 4.574, 8.143], [0.51, 4.466, 9.862], [3.863, 6.906, 3.259], [7.87, 2.918, 0.438], [7.273, 7.617, 8.194], [10.197, 4.81, 4.534], [8.839, 6.997, 3.331], [9.447, 6.783, 8.89], [6.381, 0.476, 9.531], [0.234, 8.266, 1.637], [6.871, 2.333, 7.811], [5.738, 4.04, 9.095], [6.683, 5.793, 6.718], [4.361, 6.317, 0.583], [5.131, 3.634, 6.326], [6.376, 2.86, 3.064], [1.301, 2.181, 8.963], [4.397, 3.943, 3.96], [2.543, 5.155, 4.868], [4.328, 1.235, 8.122], [5.303, 8.424, 9.835], [1.099, 2.771, 1.511], [6.265, 7.472, 2.466], [8.09, 8.674, 0.267], [1.395, 1.67, 4.444], [7.692, 0.533, 1.855], [2.062, 7.233, 6.494], [1.754, 0.528, 7.086], [0.849, 5.24, 7.342], [9.111, 2.571, 3.351], [2.916, 4.255, 9.437], [4.744, 7.074, 5.516], [9.621, 2.289, 6.174], [0.626, 8.63, 7.88]], "Zr": [[8.787, 4.734, 10.11], [9.046, 9.043, 8.583]]}}, "run_times": ["melt and quench on the learned potential PET-MAD-S 1.6 (with VASP's single points, to correct its pressure), 6 runs (101 atoms): 2,758 to 4,601 s each on 4 vCPUs (AMD EPYC, Intel Xeon).", "r²SCAN+rVV10 relaxation in VASP, 6 runs (101 atoms): 164 to 343 s each on 16 vCPUs (AMD EPYC, Intel Xeon).", "r²SCAN response to a field in VASP, 4 runs (101 atoms): 673 to 892 s each on 16 vCPUs (AMD EPYC).", "r²SCAN+rVV10 force constants in VASP, 4 runs (101 atoms): 389 to 681 s each on 16 vCPUs (AMD EPYC, Intel Xeon).", "r²SCAN+rVV10 elastic constants in VASP, 6 runs (101 atoms): 510 to 913 s each on 16 vCPUs (AMD EPYC, Intel Xeon).", "HSE06 levels in VASP, 4 runs (101 atoms): 102 to 152 s each on 16 vCPUs (AMD EPYC, Intel Xeon).", "r²SCAN optical spectrum in VASP, 4 runs (101 atoms): 292 to 553 s each on 16 vCPUs (AMD EPYC, Intel Xeon)."]}